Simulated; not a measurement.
{"formula": "GaS", "space_group": "P6_3/mmc", "property": "point defect", "of": {"defect": "interstitial H"}, "method": {"name": "r²SCAN+rVV10 supercell at one k-point, searched from several starting structures in PBEsol, corrected for its size, and set against HSE06's band edges", "program": "VASP 6.6.1, with our DFT code for the band edges and the permittivity, and pydefect 0.10.1 for the correction", "known_error": "Hydrogen's levels were 0.07 eV from measured ones on average in eight semiconductors; formation energies were 0.5 eV off for Schottky and Frenkel pairs, nearly all in halides, and a like calculation of neutral oxygen vacancies was 0.8 eV off."}, "notes": ["Charges from +1 to −1 were calculated, in a supercell of 56 atoms whose images lie 9.5 Å apart. There, at one mean-value k-point, away from Γ, VASP relaxed 13 defect structures with PBEsol, and then, with r²SCAN+rVV10, the best at each charge that the defect held. A relaxation stops, often at its first step in the second functional, once it is predicted to gain under 4 meV more in the first or 8 meV in the second, and that gain is counted. One that runs out of steps may have up to 50 meV left. The size correction (after Kumagai and Oba) uses a static permittivity of 5.3 to 9.4 by axis.", "H₂ is taken as no richer than at 1000 K and 1 bar, and all else is at 0 K. Steam and hydrogen's other gaseous compounds are counted only as solids at 0 K, so in a crystal that hydrogen reduces easily the true formation energy is higher.", "Only the nearest neighbours are listed, so longer bonds may be left out.", "The remaining notes are on the crystal's structure and ground state.", "The gap in r²SCAN+rVV10 is typically 20 to 30% too narrow, by our tests."], "values": {"host_band_gap_eV": 2.33, "stable_charges": [1, -1], "transition_levels": [{"charges": "+1/-1", "above_valence_band_eV": 1.2, "below_conduction_band_eV": 1.13}], "formation_energy_with_fermi_level_at_valence_band_top_eV": {"+1": 0.81, "0": 2.32, "-1": 3.22}, "formation_energy_with_fermi_level_in_mid_gap_eV": 1.98, "growth_for_these_energies": {"favours_the_defect": "most", "chemical_potentials_from_elements_at_0_K_eV": {"H": -0.71}, "in_equilibrium_with": ["H₂ gas at 1000 K and 1 bar"]}, "capture_of_a_carrier": {"charge_before": 0, "captures": "electron", "zero_phonon_line_eV": 1.43, "relaxation_energy_eV": 0.32, "mean_phonon_energy_meV": 47, "huang_rhys_factor": 6.8, "classical_barrier_to_nonradiative_capture_eV": 0.97, "emission_peak_if_radiative_eV": 1.11, "emission_width_at_300_K_eV": 0.34}}, "structure": {"cell": {"a": 3.579, "c": 15.566}, "sites": [["Ga", "4f", "1/3", "2/3", 0.1717], ["S", "4f", "1/3", "2/3", 0.6029]], "relaxed_in": "r²SCAN+rVV10", "starting_structure": "a measured one from the Crystallography Open Database"}, "ground_state": {"method": "r²SCAN+rVV10", "program": "our DFT code", "energy_above_hull_meV_per_atom": 0, "magnetic_order": "none"}, "notes_on_the_results": {"notes": ["Aligned by the mean electrostatic potential, HSE06's valence-band top lies 0.29 eV below r²SCAN+rVV10's, and its conduction-band bottom 0.17 eV above r²SCAN+rVV10's, whose gap is 1.87 eV with the supercell's settings. Unless it is said below, a deep level stays put while those edges move, so its depth changes by that edge's shift.", "The level (+1/−1) takes more than one electron at once (negative U), and there the charge 0 lies 0.31 eV higher.", "At a charge of +1, it has 1 S at 1.37 Å. At a charge of −1, it has 3 Ga at 1.90 to 2.25 Å.", "At a charge of 0 the defect can capture an electron from the conduction-band bottom, which frees 1.43 eV. The atoms then move, by 2.8 amu^½ Å in mass-weighted distance, and give 0.32 eV to phonons, so the emission peaks at 1.11 eV. Of that relaxation, 0.07 eV is the correction for the cell's size, mostly for the ions' polarisation beyond it. The motion and its forces are only those within the cell. By the forces that set off that motion, the phonons' mean energy is 47 meV, and so the Huang–Rhys factor is 6.8. That makes the band 0.29 eV wide at half its height in the cold, and 0.34 eV at 300 K. The two states' parabolas cross 0.97 eV up, which is the classical barrier to capture without light. Any error in HSE06's gap passes into these energies. This capture is at the level (0/−1), 0.90 eV above the valence-band top and 1.43 eV below the conduction-band bottom. That isn't among the levels above, since the state at a charge of 0 misses being stable by 0.31 eV where it comes nearest. In that state, with one unpaired electron and 42% of the atoms' spin on one H and two S, it has 6 Ga at 2.14 to 2.48 Å. Stiff modes rule the phonons' mean energy, so the Huang–Rhys factor is a lower bound. In our tests in GaN, this method's emission peaks were 0.15 to 0.9 eV too low."]}, "run_times": {"this_property": ["Our DFT code, r²SCAN single point, 2 runs (8 atoms): 5 s (98 k-points) and 7 s (363 k-points) on 4 vCPUs (AMD EPYC).", "Our DFT code, r²SCAN single point with band energies, 3 runs (8 atoms): from 6 s (98 k-points, bands at 8 k-points) to 8 s (98 k-points, bands at 53 k-points) on 4 vCPUs (AMD EPYC), summing to 21 s.", "Our DFT code, HSE06 single point with band energies (8 atoms, 98 k-points, bands at 2 k-points): 27 s on 16 vCPUs (AMD EPYC).", "Our DFT code, r²SCAN DFPT Γ-point phonons, permittivity and Born charges with their ground state (8 atoms, 128 k-points, further k-points of its own for the field's response): 23 s on 16 vCPUs (AMD EPYC).", "pydefect, finite-size charge corrections, 15 runs: 2 to 3 s each on 4 vCPUs (AMD EPYC), summing to 32 s.", "Its runs, timed or not, include those on the perfect crystal, and any on an element, but not those behind its hull of competing phases."]}}